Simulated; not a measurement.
{"formula": "Pd3Al2", "space_group": "P6_3/mmc", "property": "relaxed structure and formation energy", "method": {"name": "r²SCAN", "program": "dft", "known_error": "On alloys and other crystals with few anions or none in our tests, it missed measured formation enthalpies by 0.05 eV per atom and volumes by 1.5% on average. Its competing phases and elements may have used any of our builds. Put on one zero, their energies agreed within 0.13 meV per atom in nine of ten, but about one magnetic run in fifty ended in another state."}, "notes": ["A learned potential took the relaxation's first steps, and DFT finished it. No distortion of lower symmetry was looked for, except any that an order of spins or orbitals brings, so the crystal may be unstable against one.", "The hull is built from a list of measured and predicted phases of these elements, in the same method. Most of those were relaxed by a learned potential and then loosely by DFT, which in a few left the potential's cell as it was.", "In our tests the cohesive energies of 22 transition metals missed by 0.4 eV per atom on average, and a compound carries its elements' errors in proportion.", "The states at the Fermi level are averaged over about 0.1 eV.", "A label such as Al1 counts that element's sites, in the structure's order.", "The formation energy is relative to fcc Pd (ferromagnetic in r²SCAN, unlike the real metal; the moments lower that metal by about 10 meV per Pd atom) and fcc Al."], "structure": {"cell": {"a": 5.411, "c": 12.767}, "sites": [["Pd", "12k", 0.1662, 0.3324, 0.095], ["Al", "2b", 0, 0, 0.25], ["Al", "2c", "1/3", "2/3", 0.25], ["Al", "4f", "1/3", "2/3", 0.5752]], "relaxed_in": "r²SCAN", "before_relaxation": {"source": "a guess, made by putting other elements into a known structure and scaling its cell", "space_group": "P6_3/mmc", "cell": {"a": 5.422, "c": 13.367}, "sites": [["Pd", "12k", 0.1658, 0.3316, 0.0906], ["Al", "2b", 0, 0, 0.25], ["Al", "2c", "1/3", "2/3", 0.25], ["Al", "4f", "1/3", "2/3", 0.5824]]}}, "values": {"formation_energy_eV_per_atom": -0.708, "energy_above_hull_meV_per_atom": 159, "cohesive_energy_eV_per_atom": 4.6, "band_gap_eV": 0.0, "states_at_fermi_level_per_eV_per_atom": 0.23, "unenhanced_sommerfeld_coefficient_mJ_per_K2_per_mol_of_atoms": 0.54, "density_g_per_cm3": 7.66, "volume_Å3_per_atom": 16.19, "magnetic_order": "none", "dimensions_of_bonding": 3, "is_polar": false, "nearest_neighbours_Å": {"Pd–Al": 2.52}, "neighbours": {"Pd": "5 Al (2 at 2.52, 1 at 2.68 and 2 at 2.72 Å) and 6 Pd (2 at 2.70, 2 at 2.71 and 2 at 2.88 Å)", "Al1": "6 Pd at 2.52 Å and 3 Al at 3.12 Å", "Al2": "6 Pd at 2.52 Å and 3 Al at 3.12 Å", "Al3": "9 Pd (3 at 2.68 and 6 at 2.72 Å)"}, "lowest_mixture_of_other_formulas": [{"formula": "Pd5Al3", "space_group": "Pbam", "share_of_atoms": 0.8, "formation_energy_eV_per_atom": -0.853, "structure_is_from": "the Materials Project"}, {"formula": "PdAl", "space_group": "P2_13", "share_of_atoms": 0.2, "formation_energy_eV_per_atom": -0.926, "structure_is_from": "the Materials Project"}], "energy_above_that_mixture_meV_per_atom": 159}, "notes_on_the_results": {"notes": ["Another structure of this formula, one from Alexandria in space group I4/mmm, lies 141 meV per atom below the crystal. That structure has a formation energy of −0.849 eV per atom and 14.3 Å³ per atom, and is listed with 5 atoms in its primitive cell. On its own mesh of k-points, that structure's gap is zero in r²SCAN.", "No lower state came from starting with parallel spins.", "Its electrons could fill whole bands, but these overlap the next by at least 0.73 eV."]}, "run_times": {"relaxation_and_ground_state": ["The learned potential PET-MAD, first guess at the structure, which DFT may not use (20 atoms): 13 s on 4 vCPUs (AMD EPYC).", "r²SCAN single point, 2 runs (20 atoms): 7 s (147 k-points, light settings) and 11 s (50 k-points, spin-polarised) on 4 vCPUs (AMD EPYC).", "r²SCAN single point, 3 runs (20 atoms): from 5 s to 24 s (both of those: 147 k-points, spin-polarised, light settings) on 16 vCPUs, summing to 35 s.", "r²SCAN relaxation (20 atoms, 147 k-points, 5 steps): 6 s on 16 vCPUs (AMD EPYC).", "r²SCAN single point with band energies (20 atoms, 192 k-points, bands at 76 k-points): 9 s on 16 vCPUs (AMD EPYC).", "Together these used 15 vCPU-minutes."]}}